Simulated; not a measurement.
{"formula": "V4GeSiN2", "space_group": "P-6m2", "property": "magnetocrystalline anisotropy and orbital moments", "method": {"name": "r²SCAN with spin–orbit coupling, in the projected form, by second variation, summed by tetrahedra", "program": "dft", "known_error": "On 20 ferromagnetic metals in our tests, given their measured structures and orders, it had the measured easy direction for 16 and the anisotropy constant within a factor of two for 10, but another order can reverse its sign. r²SCAN has no unique form for spins that can tilt. On 60 random magnets with small cells, in the DFT code but with smearing, older PAW data and coarser k-meshes, the spin–orbit part in its multicollinear form, which we trust less, differed from the projected form's by a median of 21%, and had the other sign for 6. In the projected form, second variation came within 10% of self-consistent runs for 56 of the 58 of those that had both."}, "notes": ["In the calculated order, spins are opposed in all of the V1–V2 pairs at 2.73 Å and in none of the V1–V1 pairs at 2.96 Å. An element's sites are numbered as they come in the structure. The real crystal's pattern can be another.", "The anisotropy is for 0 K, and includes the dipolar energy. We haven't tested the orbital moments against measurements.", "The remaining notes are on the crystal's structure and ground state.", "r²SCAN can give a metal moments that are too large, or that the real one lacks, and can choose the wrong order."], "values": {"anisotropy_constant_MJ_per_m3": 0.011, "anisotropy_energy_meV_per_magnetic_atom": 0.0016, "easy_axis": "c", "direction_is_clear_of_the_k_point_error": false, "orbital_moments_μB": {"spins along c": {"V1": -0.008, "V2": -0.009}, "spins along a": {"V1": -0.008, "V2": -0.01}}}, "structure": {"cell": {"a": 2.963, "c": 12.178}, "sites": [["V", "2g", 0, 0, 0.3406], ["V", "2h", "1/3", "2/3", 0.1663], ["Ge", "1a", 0, 0, 0], ["Si", "1d", "1/3", "2/3", 0.5], ["N", "2i", "2/3", "1/3", 0.2523]], "relaxed_in": "r²SCAN", "starting_structure": "a calculated one from the Open Quantum Materials Database"}, "ground_state": {"method": "r²SCAN", "program": "dft", "energy_above_hull_meV_per_atom": 111, "magnetic_order": "ferrimagnetic"}, "notes_on_the_results": {"notes": ["Spin–orbit coupling is added to the collinear state by second variation. In r²SCAN the spin moments within atomic spheres are V1 −0.84, V2 0.95, Ge −0.04 μB.", "The easy axis comes out as c. Spins at right angles to it, along a, cost 0.0016 meV per magnetic atom more, so K = 0.0114 MJ/m³, to within about 0.0200 from the k-points and how they are summed. K is too near its error, so which direction is easier isn't settled.", "In meV per magnetic atom, the energy along a less that along c is made of +0.0169 from spin–orbit coupling in second variation with smearing, +0.0058 from removing the smearing and −0.0211 from the dipolar fields between the atoms (without a sample's shape). Half the change in each element's spin–orbit energy is V +0.0156, Ge +0.0014, Si −0.0001, N +0.0003. That splits what two elements cause together equally between them, and would add up to the first part if second order were exact.", "Orbital moments are means over a site's atoms, projected on orthogonalised (Löwdin) atomic orbitals, in second variation, and positive where parallel to the atom's spin.", "The dipolar part is summed over the spin density of the run without spin–orbit coupling. It leaves out each atom's field on itself, taking an atom to be all the points that lie nearest to it. With touching spheres as the atoms, it would be −0.0195 meV per magnetic atom, in place of −0.0211.", "In its projected form, r²SCAN sees the spin density only along the direction that is being tested, so a tilt of the spins away from that direction has no exchange field.", "The finest k-mesh has 13,689 points. The directions' energies are summed on it by tetrahedra, which have no smearing but converge more slowly with the k-mesh. The density, the spin and orbital moments and the elements' shares have a Gaussian smearing of 0.1 eV. The PAW data and the cutoff, of 561 eV, are the defaults of the DFT code."]}, "run_times": {"this_property": ["r²SCAN single point (8 atoms, 507 k-points, spin-polarised): 28 s on 4 vCPUs (Intel Xeon).", "NumPy and SciPy, dipolar sum over the spin density: 5 s on 4 vCPUs (Intel Xeon).", "r²SCAN single point with force-theorem magnetic anisotropy, continued from the converged state, 2 runs (8 atoms, 507 k-points, spin-polarised): 4.4 min (4,056-point k-mesh for the non-self-consistent bands) and 6.9 min (13,689-point k-mesh for the non-self-consistent bands) on 4 vCPUs (Intel Xeon).", "Together these used 48 vCPU-minutes."]}}